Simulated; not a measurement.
{"fragment": "Ru(C6H6)(tmm)", "formula": "RuC10H12", "abbreviations": {"tmm": "trimethylenemethane, C4H6", "C6H6": "benzene, C6H6"}, "face": "Ru(0001)", "about": "Part of a network of reactions for the thermal atomic layer deposition of Ru on itself. The slab was cut from the crystal at rev-vdW-DF2's lattice (a = 2.711, c = 4.276 Å), and is 6.4 Å thick, with its lowest 50% of atoms held. In rev-vdW-DF2's tests of this slab with Cl, CO and an adatom, a finer k-mesh than the energies' moved an energy of adsorption by up to 0.01 eV (0.5%), a wider cell (where the site was the same) by 0.01 eV (0.6%), and more held layers by 0.07 eV (3.3%), where the percentages are of those energies' mean size.", "method": "Plane-wave PAW DFT. rev-vdW-DF2 made the structures and vibrations, from starts that learned potentials proposed, and r²SCAN+rVV10, optB88-vdW and RPBE are single points on those structures. optB88-vdW is close kin to rev-vdW-DF2, so their agreement shows little, and RPBE has no dispersion, so it binds large fragments too weakly. A star marks what is adsorbed. Each fragment is alone in its cell on a clean face, where a film that grows is crowded and rough. Energies are electronic, with no zero-point energy unless they say so. The slab is Ru100, with its lowest 50 atoms held, in a cell of 1.59 nm² by 25 Å, with a dipole correction. Its k-mesh is 2×2 shifted for structures and 3×3 shifted for energies, which are extrapolated from a Gaussian smearing of 0.2 eV. Each energy had a search for lower electronic states. rev-vdW-DF2's also tested for a magnet, and the other methods have spin only where it found one. Free molecules and solids were relaxed in rev-vdW-DF2 too, in cells and meshes of their own, and each method has one cutoff for them and the slab. Atoms count as bonded within 1.22 times the sum of their covalent radii plus 0.1 Å, and hollows of different stacking aren't told apart. Wavenumbers are with the slab held still, so by the reduced mass the stretch of a bond to one of its atoms is too low, by up to about half where that atom is much the lighter.", "search": "The learned potential PET-MAD relaxed 112 starts, which were made by bringing the free molecule down onto the face, so a form that lies behind a barrier isn't among them. It then tried 96 changes to the lowest. Another learned potential relaxed 144 more starts. DFT relaxed 4 of the proposed structures. Its metal stayed off the slab. ", "known_errors": ["Against 9 binding energies of H, O and small molecules on Ru, Rh and Ir, derived from measurements, the mean absolute error was 0.33 eV (29% of the mean size) in rev-vdW-DF2, 0.49 (43%) in r²SCAN+rVV10, 0.33 (29%) in optB88-vdW and 0.29 (25%) in RPBE. In rev-vdW-DF2, all of them were too strong. RPBE's error is mostly that of NH₃ and two alkanes, which it binds too weakly or not at all. In rev-vdW-DF2, 7 differences between them of over 0.2 eV (0.61 on average) were 25% off, and 100% had the right sign. So rev-vdW-DF2 missed our pass mark (0.2 eV and 25%, with differences under 50% off and 85% right in sign). Trends between faces are barely tested. No measured case had a halogen, a precursor or a large ligand, or was on Mo or a compound.", "In all 26 whole reactions that were checked against tabulated enthalpies (of metal halides, carbonyls and RuO₄), all four methods put the way from the gaseous precursor to the film too far uphill, by a mean 1.6 to 1.9 eV a molecule (47% to 57% of the mean size). Their spread doesn't show this error, and how it's shared among the steps is unknown.", "A random 75 early fragments were searched again, about three times as hard and from another seed. In rev-vdW-DF2 that found a state over 0.1 eV lower (3% of a mean formation energy) in 6 of them, by at most 0.8 eV. The larger ones among them had had about 50 to 65 starts on PET-MAD, where later ones have 112."], "adsorption_energy_eV": {"reaction": "Ru(C6H6)(tmm)(g) → Ru(C6H6)(tmm)*", "rev-vdW-DF2": -1.74, "r²SCAN+rVV10": -2.09, "optB88-vdW": -1.64, "RPBE": 0.19, "range": "2.28 eV, 161% of their mean size (0.45 eV without RPBE)", "signs": "differ, but only by RPBE's"}, "formation_energy_eV": {"reaction": "Ru(solid) + 10 CH4(g) → Ru(C6H6)(tmm)* + 14 H2(g)", "rev-vdW-DF2": 10.52, "r²SCAN+rVV10": 11.53, "optB88-vdW": 10.56, "RPBE": 13.58, "range": "3.06 eV, 26% of their mean size (1.01 eV without RPBE)", "signs": "agree"}, "desorption": {"about": "Whole, by detailed balance with an ideal gas, assuming that every collision sticks with no barrier, on 15 sites a nm². It may react sooner. The adsorbate's atoms vibrate harmonically on a rigid slab, with imaginary modes and those under 50 cm⁻¹ raised to that, which understates the entropy of what is loosely bound.", "°C": [200, 300, 400], "rev-vdW-DF2_zero_point_change_on_adsorbing_eV": -0.07, "free_energy_of_adsorption_at_10_Pa_eV": {"rev-vdW-DF2": [-0.52, -0.26, -0.01], "r²SCAN+rVV10": [-0.88, -0.62, -0.37], "optB88-vdW": [-0.42, -0.17, 0.08]}, "log10_rate_constant_per_s": {"rev-vdW-DF2": [-1.8, 1.4, 3.5], "r²SCAN+rVV10": [-5.6, -1.8, 0.9], "optB88-vdW": [-0.8, 2.2, 4.3], "range": [4.8, 4.0, 3.4]}, "unbound_at_this_structure_or_too_weakly_bound_for_a_rate_in": ["RPBE"]}, "in_rev-vdW-DF2": {"bonded": "C to 1 Ru (×3)", "bonds_to_the_slab_Å": {"C12–Ru(s)": [2.26], "C16–Ru(s)": [2.26], "C20–Ru(s)": [2.27]}, "own_bonds_Å": {"Ru1–C2": 2.17, "Ru1–C5": 2.03, "C2–C5": 1.44, "Ru1–C6": 2.17, "C5–C6": 1.44, "Ru1–C9": 2.17, "C5–C9": 1.44, "Ru1–C12": 2.31, "Ru1–C14": 2.24, "C12–C14": 1.45, "Ru1–C16": 2.31, "C14–C16": 1.45, "Ru1–C18": 2.24, "C16–C18": 1.45, "Ru1–C20": 2.31, "C18–C20": 1.45, "Ru1–C22": 2.24, "C12–C22": 1.45, "C20–C22": 1.45}, "bader_charge_e": -0.01, "bader_charges_e": {"Ru1": 0.68, "C2": -0.13, "C5": -0.06, "C6": -0.13, "C9": -0.13, "C12": -0.17, "C14": -0.13, "C16": -0.17, "C18": -0.13, "C20": -0.17, "C22": -0.13}, "work_function_eV": {"clean": 5.29, "with_it": 4.29}, "d_band_centre_of_the_bonded_atoms_when_clean_eV": -1.46, "largest_move_of_a_slab_atom_Å": 0.06, "wavenumbers_cm-1": "37 41 52 77 82 85 102 142 143 221 222 290 367 368 391 417 419 455 456 518 557 557 742 746 758 759 759 770 771 849 849 875 884 888 889 912 926 927 932 951 978 1010 1011 1073 1075 1103 1269 1303 1331 1332 1354 1354 1381 1381 1445 1445 1456 3030 3033 3033 3033 3034 3037 3073 3075 3076 3119 3121 3121", "poses_and_their_eV_above_it_on_the_structures_mesh": [["C to 1 Ru (×3)", 0.0], ["C to 1 Ru (×6)", 0.06]], "structure_Å": "Ru1 0.00 0.00 4.08; C2 -1.21 0.68 5.74; H3 -1.25 1.77 5.84; H4 -2.17 0.16 5.83; C5 0.00 -0.01 6.10; C6 0.01 -1.40 5.73; H7 0.94 -1.97 5.82; H8 -0.91 -1.98 5.83; C9 1.20 0.70 5.74; H10 1.22 1.79 5.84; H11 2.16 0.19 5.83; C12 -1.28 -0.72 2.29; H13 -2.19 -1.24 2.57; C14 -0.01 -1.43 2.35; H15 -0.02 -2.51 2.51; C16 1.26 -0.74 2.29; H17 2.17 -1.28 2.57; C18 1.25 0.71 2.35; H19 2.19 1.24 2.52; C20 0.01 1.47 2.29; H21 0.02 2.52 2.58; C22 -1.24 0.73 2.35; H23 -2.17 1.28 2.52; Ru(s) -1.39 -0.78 0.03; Ru(s) 1.38 -0.78 0.03; Ru(s) 0.00 1.61 0.03"}, "run_times": ["a search for a fragment's poses with the learned potential PET-MAD (123 atoms): 1,322 s on 16 vCPUs (AMD EPYC).", "relaxations with a learned potential, and not DFT (123 atoms): 27 s on one shared H100.", "rev-vdW-DF2 relaxation of a slab, 5 runs (100 to 123 atoms): 82 to 844 s each on 16 vCPUs (AMD EPYC).", "rev-vdW-DF2 single point on a slab, with a search for lower electronic states, 2 runs (100 atoms): 47 to 779 s each on 16 vCPUs (AMD EPYC).", "r²SCAN+rVV10 single point on a slab, with a search for lower electronic states, 2 runs (100 to 123 atoms): 266 to 509 s each on 16 vCPUs (AMD EPYC).", "optB88-vdW single point on a slab, with a search for lower electronic states, 2 runs (100 to 123 atoms): 78 to 161 s each on 16 vCPUs (AMD EPYC).", "RPBE single point on a slab, with a search for lower electronic states, 2 runs (100 to 123 atoms): 54 to 125 s each on 16 vCPUs (AMD EPYC).", "a run of the DFT code that needed more memory, 2 runs (123 atoms): 1,053 to 1,146 s each on 16 vCPUs (AMD EPYC).", "rev-vdW-DF2 single point on a slab, with a search for lower electronic states, 2 runs (123 atoms): 445 to 1,074 s each on 32 vCPUs (Intel Xeon).", "rev-vdW-DF2 force constants of an adsorbate by finite differences in the DFT code, 4 runs (123 atoms): 1,609 to 2,176 s each on 16 vCPUs (AMD EPYC, Intel Xeon)."]}